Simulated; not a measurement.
{"material": "amorphous SiO₂/largely crystalline HfO₂ with an oxide layer of 50% Sr and 50% Ta", "family": "dipole layers between amorphous silica and largely crystalline hafnia", "design": {"dopant": "Ta", "codopant": "Sr", "share": 50}, "added_cations_1e14_per_cm2": {"Sr": 3.63, "Ta": 3.63}, "method": "Learned potentials made this structure. NEP89 quenched the two films, and PET-MAD relaxed them, and then, with every mass set to 25 u, melted the middle of the stack at 5000 K, held it at 3200 K for 4.5 ps, cooled it to 1400 K in 9 ps and then to 100 K, and relaxed it. r²SCAN at 500 eV (PAW, Γ point, dipole correction) then relaxed it for up to 12 steps, towards 0.12 eV/Å. Atoms tagged 0 stayed where the potentials put them, and those tagged 2 moved as one body. The undoped stacks' and crystalline oxides' values were calculated beforehand in the DFT code, with the same PAW files. A threshold shift is the vacuum step of a blank, which is the same stack with a layer of HfO₂, less this stack's.", "check_against_measurements": "This method missed its check: for six elements, differences between mean shifts were 0.32 V off, where 0.25 was allowed and predicting no change gives 0.44. That supports a large change's direction, and not its size. The other quantities are unchecked. Measured with Sr alone, in other stacks: the most negative of five caps of unknown dose (Kirsch et al., Applied Physics Letters, 2008), whose shifts were 0.25 to 0.6 V in size (Sivasubramani et al., VLSI Symposium 2007).", "limits": "There is no silicon channel, gate metal or fixed charge, and the layer was put at the interface by hand. The potentials have no explicit long-range electrostatics. PET-MAD's energies favour large dipoles more than r²SCAN's do, so it probably exaggerates differences between layers. The slab's free faces can set its gap. The melt's height is fixed by an assumed volume for each oxide, which the added thickness mostly repeats.", "note": "This is one small glass. Its step scatters from glass to glass by 0.6 to 1.2 V, depending on the layer, so only the mean of many is a prediction. A state's shares are as the DFT code divides it among the atoms, and another division would give other shares.", "zero_of_the_shifts": "The blank only adds HfO₂ to HfO₂, which should shift nothing, yet its vacuum step lies 0.26 ± 0.05 V from that of the stack with no layer, for an unknown cause. So the zero of these shifts is unsure by about that much, and those from the blank were mostly more negative than the measured ones.", "threshold_shift_of_all_cells_V": {"mean": -0.627, "standard_error": 0.074, "cells": 128, "mean_from_the_stack_with_no_layer": -0.362}, "r2SCAN": {"vacuum_step_hafnia_less_silica_eV": -1.023, "slab_gap_eV": 3.817, "highest_filled_state_shares": {"Si": 0.0, "O": 0.96, "Hf": 0.04, "Sr": 0.0, "Ta": 0.0}, "lowest_empty_state_shares": {"Si": 0.0, "O": 0.48, "Hf": 0.52, "Sr": 0.0, "Ta": 0.0}, "threshold_shift_V": 0.172, "largest_force_left_eV_per_angstrom": 0.074, "dopants": {"Sr": {"effective_coordination_number": 5.73, "oxygen_bond_angstrom": 2.6, "share_of_its_oxygens_on_Si": 0.33, "share_of_its_oxygens_on_Hf": 0.57}, "Ta": {"effective_coordination_number": 4.62, "oxygen_bond_angstrom": 1.911, "share_of_its_oxygens_on_Si": 0.0, "share_of_its_oxygens_on_Hf": 0.71}}, "Si_O_Si_bridges": 46, "oxygens_on_one_Si": 4, "O_O_bonds": 0}, "structure_from_the_learned_potentials": {"cell_angstrom": [10.5, 10.5, 29.0], "elements": "Si O Si O O O O O O Si O O O O Si Si O Si O Si O O O O Si O Si Si O O Si O O Si Si Si O O O Si O Si O O O Si Si Si Si O O O O O O O O O O O Si Si O O Si O O Si O O O O O O O Hf Hf O O Hf O O O Hf O O Hf O Hf O O Hf O Hf O O Hf Hf O O Hf O O Hf O O O O Hf Hf Hf O O O O O Hf O Hf O O O O O O O O Hf Hf O O O Hf Hf Hf O O O O O O Hf Hf O O O O O O O Sr Ta O O Ta O O Ta O Sr Sr Sr O O O Ta", "tags": "0001010000110101000111100111100111110110010100100001100100011101111000111121211111212121212121111122121121212222111221222221121112212212122212221111111111111111111111", "positions_angstrom": [[9.522, 5.212, 6.255], [1.116, 10.161, 7.466], [8.882, 2.516, 6.249], [2.81, 8.888, 11.656], [2.77, 6.05, 5.423], [8.099, 2.972, 12.244], [8.828, 3.955, 5.472], [6.67, 3.954, 8.821], [2.35, 8.626, 5.541], [1.227, 9.735, 5.876], [0.537, 9.873, 12.445], [9.589, 5.178, 12.249], [7.623, 1.512, 5.982], [4.462, 8.48, 9.724], [9.323, 7.994, 6.195], [3.304, 4.476, 9.008], [2.025, 3.406, 5.161], [4.542, 7.228, 8.706], [2.175, 1.933, 7.211], [3.579, 9.654, 10.417], [8.23, 1.226, 10.355], [0.973, 1.819, 9.501], [2.605, 2.353, 11.801], [5.944, 7.46, 7.887], [6.15, 8.318, 6.507], [4.504, 0.116, 11.366], [9.618, 6.673, 11.679], [10.275, 8.139, 9.231], [2.826, 0.102, 9.311], [8.635, 5.38, 7.623], [1.447, 2.0, 5.754], [7.66, 9.308, 10.689], [5.988, 2.478, 10.766], [7.555, 8.734, 12.25], [9.312, 3.785, 11.525], [1.545, 2.797, 10.707], [1.71, 0.561, 5.033], [4.176, 3.134, 9.198], [5.94, 8.66, 12.353], [3.375, 7.465, 5.991], [9.518, 6.581, 5.413], [7.252, 1.792, 11.517], [7.717, 8.217, 6.088], [4.218, 5.785, 9.4], [3.365, 7.484, 7.617], [2.111, 4.739, 6.137], [1.207, 8.703, 11.607], [8.258, 4.146, 8.598], [6.875, 0.624, 7.148], [3.033, 4.495, 7.432], [9.944, 7.774, 7.701], [8.088, 9.488, 13.572], [0.168, 2.933, 11.616], [5.924, 9.937, 6.6], [8.842, 2.826, 7.846], [1.207, 8.236, 9.974], [4.935, 7.755, 5.536], [0.576, 4.932, 6.635], [10.242, 9.147, 5.507], [9.517, 6.968, 10.089], [8.387, 10.288, 9.62], [5.709, 2.724, 9.182], [5.98, 1.523, 8.14], [9.851, 9.677, 9.533], [5.361, 10.152, 12.67], [8.958, 4.196, 10.022], [8.284, 7.297, 12.319], [1.67, 0.915, 8.364], [10.326, 1.927, 5.877], [8.086, 10.448, 7.993], [2.009, 4.218, 9.961], [0.492, 7.334, 12.276], [5.612, 6.676, 17.755], [6.282, 4.237, 15.882], [1.416, 4.717, 23.962], [6.873, 9.831, 15.401], [8.421, 6.162, 22.432], [8.475, 4.328, 17.203], [3.046, 8.182, 17.85], [10.217, 8.497, 19.825], [8.328, 6.15, 20.398], [10.237, 10.392, 19.118], [6.664, 2.326, 21.956], [9.385, 5.128, 18.919], [1.409, 2.273, 23.9], [6.534, 7.776, 15.405], [3.165, 3.569, 23.539], [2.663, 6.082, 19.339], [6.666, 3.576, 23.543], [8.607, 3.478, 19.841], [4.919, 9.967, 23.959], [2.307, 3.223, 20.196], [10.163, 7.569, 21.941], [3.425, 8.025, 19.813], [8.176, 1.04, 20.292], [5.309, 8.861, 19.722], [9.988, 1.908, 19.625], [6.579, 10.323, 19.149], [6.669, 10.296, 22.146], [8.422, 9.974, 23.957], [6.713, 2.768, 19.89], [3.169, 5.04, 22.147], [8.149, 6.685, 18.003], [6.778, 7.189, 19.566], [10.166, 10.295, 22.135], [6.801, 1.397, 15.304], [3.164, 2.319, 21.951], [3.787, 5.568, 13.897], [4.919, 0.91, 22.437], [10.169, 8.822, 23.525], [1.417, 0.907, 22.424], [10.158, 2.323, 21.945], [9.943, 1.781, 17.579], [0.56, 3.804, 19.533], [7.985, 8.857, 19.629], [8.417, 2.281, 23.908], [4.919, 6.158, 22.435], [2.98, 3.142, 14.839], [3.17, 8.821, 23.529], [6.679, 7.574, 21.95], [3.173, 7.567, 21.946], [3.171, 10.292, 22.138], [4.913, 4.719, 23.967], [6.154, 4.479, 19.174], [6.958, 1.928, 18.031], [1.418, 7.526, 23.894], [5.379, 1.134, 20.198], [1.521, 6.865, 17.601], [7.087, 6.168, 16.418], [8.429, 7.53, 23.907], [6.668, 5.046, 22.153], [6.163, 9.886, 17.257], [8.417, 0.914, 22.43], [1.418, 6.153, 22.428], [4.376, 5.215, 18.571], [4.912, 2.276, 23.912], [0.77, 4.435, 14.432], [4.924, 7.526, 23.905], [8.418, 4.724, 23.964], [10.168, 5.04, 22.143], [4.911, 6.408, 20.325], [6.674, 8.824, 23.535], [10.164, 3.57, 23.535], [1.42, 9.967, 23.95], [8.996, 2.977, 15.166], [1.665, 6.885, 15.532], [3.67, 3.344, 18.908], [0.192, 6.627, 19.274], [0.956, 0.021, 15.696], [4.971, 10.078, 14.228], [1.125, 1.648, 13.795], [10.283, 10.423, 17.11], [6.527, 0.86, 12.594], [1.62, 8.763, 20.238], [2.591, 4.954, 15.096], [0.372, 5.095, 17.166], [8.861, 6.127, 15.17], [9.841, 4.63, 15.639], [0.221, 8.506, 17.597], [10.221, 8.391, 14.532], [4.496, 3.269, 13.029], [4.07, 8.027, 15.666], [1.452, 1.453, 20.3], [8.765, 9.894, 16.191], [3.312, 5.41, 16.819], [7.386, 2.787, 16.346]]}, "structure_after_r2SCAN": {"cell_angstrom": [10.5, 10.5, 29.0], "elements": "Si O Si O O O O O O Si O O O O Si Si O Si O Si O O O O Si O Si Si O O Si O O Si Si Si O O O Si O Si O O O Si Si Si Si O O O O O O O O O O O Si Si O O Si O O Si O O O O O O O Hf Hf O O Hf O O O Hf O O Hf O Hf O O Hf O Hf O O Hf Hf O O Hf O O Hf O O O O Hf Hf Hf O O O O O Hf O Hf O O O O O O O O Hf Hf O O O Hf Hf Hf O O O O O O Hf Hf O O O O O O O Sr Ta O O Ta O O Ta O Sr Sr Sr O O O Ta", "tags": "0001010000110101000111100111100111110110010100100001100100011101111000111121211111212121212121111122121121212222111221222221121112212212122212221111111111111111111111", "positions_angstrom": [[9.522, 5.212, 6.255], [1.116, 10.161, 7.466], [8.882, 2.516, 6.249], [2.806, 8.883, 11.623], [2.77, 6.05, 5.423], [8.136, 2.963, 12.213], [8.828, 3.955, 5.472], [6.67, 3.954, 8.821], [2.35, 8.626, 5.541], [1.227, 9.735, 5.876], [0.579, 9.964, 12.361], [9.515, 5.217, 12.245], [7.623, 1.512, 5.982], [4.464, 8.478, 9.71], [9.323, 7.994, 6.195], [3.318, 4.482, 9.003], [2.025, 3.406, 5.161], [4.542, 7.228, 8.706], [2.175, 1.933, 7.211], [3.558, 9.646, 10.369], [8.251, 1.22, 10.335], [1.017, 1.831, 9.518], [2.686, 2.443, 11.787], [5.944, 7.46, 7.887], [6.15, 8.318, 6.507], [4.478, 0.168, 11.239], [9.531, 6.714, 11.669], [10.26, 8.126, 9.233], [2.818, 0.076, 9.259], [8.635, 5.38, 7.623], [1.447, 2.0, 5.754], [7.544, 9.304, 10.595], [6.006, 2.498, 10.754], [7.47, 8.767, 12.172], [9.335, 3.811, 11.512], [1.601, 2.842, 10.7], [1.71, 0.561, 5.033], [4.174, 3.13, 9.174], [5.859, 8.726, 12.344], [3.375, 7.465, 5.991], [9.518, 6.581, 5.413], [7.274, 1.806, 11.481], [7.717, 8.217, 6.088], [4.239, 5.784, 9.387], [3.365, 7.484, 7.617], [2.111, 4.739, 6.137], [1.192, 8.739, 11.562], [8.258, 4.146, 8.598], [6.875, 0.624, 7.148], [3.033, 4.495, 7.432], [9.944, 7.774, 7.701], [8.099, 9.579, 13.407], [0.218, 3.008, 11.604], [5.924, 9.937, 6.6], [8.842, 2.826, 7.846], [1.205, 8.223, 9.946], [4.935, 7.755, 5.536], [0.576, 4.932, 6.635], [10.242, 9.147, 5.507], [9.494, 6.955, 10.068], [8.368, 10.278, 9.607], [5.705, 2.726, 9.18], [5.98, 1.523, 8.14], [9.829, 9.656, 9.565], [5.287, 10.236, 12.562], [8.983, 4.2, 10.005], [8.143, 7.305, 12.217], [1.67, 0.915, 8.364], [10.326, 1.927, 5.877], [8.086, 10.448, 7.993], [2.008, 4.258, 9.931], [0.385, 7.425, 12.254], [5.509, 6.985, 17.449], [6.126, 4.59, 15.545], [1.332, 5.062, 23.676], [6.828, 10.166, 15.196], [8.337, 6.507, 22.146], [8.318, 4.626, 16.941], [2.946, 8.451, 17.576], [10.115, 8.799, 19.546], [8.239, 6.484, 20.114], [10.128, 10.713, 18.86], [6.58, 2.671, 21.67], [9.279, 5.439, 18.651], [1.325, 2.619, 23.613], [6.485, 8.125, 15.183], [3.081, 3.914, 23.252], [2.576, 6.395, 19.119], [6.582, 3.921, 23.256], [8.531, 3.786, 19.562], [4.835, 10.313, 23.672], [2.23, 3.59, 19.941], [10.079, 7.914, 21.655], [3.331, 8.363, 19.536], [8.088, 1.374, 20.008], [5.226, 9.184, 19.442], [9.936, 2.238, 19.355], [6.517, 10.652, 18.947], [6.585, 10.641, 21.859], [8.338, 10.319, 23.67], [6.631, 3.115, 19.613], [3.085, 5.385, 21.86], [8.068, 7.017, 17.716], [6.696, 7.517, 19.274], [10.081, 10.64, 21.848], [6.463, 1.766, 15.035], [3.08, 2.664, 21.664], [3.715, 5.706, 13.706], [4.835, 1.256, 22.15], [10.085, 9.168, 23.238], [1.333, 1.253, 22.137], [10.074, 2.668, 21.658], [10.088, 2.144, 17.316], [0.48, 4.147, 19.276], [7.911, 9.17, 19.383], [8.333, 2.626, 23.622], [4.835, 6.504, 22.149], [2.961, 3.346, 14.82], [3.086, 9.166, 23.242], [6.595, 7.919, 21.664], [3.088, 7.913, 21.66], [3.087, 10.637, 21.852], [4.829, 5.065, 23.68], [6.123, 4.836, 18.864], [6.88, 2.247, 17.768], [1.334, 7.871, 23.608], [5.291, 1.475, 19.934], [1.425, 7.131, 17.366], [7.008, 6.489, 16.145], [8.344, 7.875, 23.62], [6.584, 5.392, 21.866], [6.193, 10.197, 17.036], [8.333, 1.26, 22.144], [1.334, 6.499, 22.142], [4.307, 5.55, 18.331], [4.828, 2.622, 23.626], [0.702, 4.536, 14.29], [4.84, 7.872, 23.618], [8.334, 5.07, 23.677], [10.084, 5.386, 21.856], [4.838, 6.734, 20.042], [6.59, 9.169, 23.248], [10.08, 3.915, 23.248], [1.336, 10.313, 23.663], [8.782, 3.221, 14.954], [1.565, 7.094, 15.291], [3.648, 3.678, 18.713], [0.103, 6.925, 19.022], [1.034, 0.212, 15.539], [4.818, 10.286, 14.092], [1.248, 1.801, 13.716], [10.276, 10.763, 16.877], [6.52, 0.862, 12.526], [1.524, 9.089, 19.936], [2.499, 5.158, 14.911], [0.216, 5.39, 16.933], [8.8, 6.368, 14.913], [9.717, 4.847, 15.413], [0.106, 8.796, 17.329], [10.2, 8.65, 14.427], [4.68, 3.352, 13.235], [3.976, 8.264, 15.397], [1.384, 1.805, 20.023], [8.735, 10.404, 15.902], [3.179, 5.68, 16.629], [7.178, 3.115, 16.069]]}, "run_times": ["melt and quench of 2 cells with the learned potential PET-MAD, 64 runs (166 atoms): 3,141 to 6,192 s each on 4 vCPUs (AMD EPYC).", "r²SCAN relaxation, 128 runs (166 atoms): 117 to 1,399 s each on 16 vCPUs (AMD EPYC, Intel Xeon).", "HSE06 single point, 4 runs (166 atoms): 472 to 750 s each on 16 vCPUs (AMD EPYC, Intel Xeon)."]}